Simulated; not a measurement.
{"formula": "Sr2PtAl", "space_group": "Amm2", "property": "electric field gradients and quadrupole couplings", "method": {"name": "r²SCAN", "program": "dft", "known_error": "These runs use's own PAW data, which differ from the ground state's."}, "notes": ["The gradients are for atoms at rest. Vzz is the tensor's principal value of largest size. A coupling is the size of eQVzz/h, for the isotope's tabulated quadrupole moment Q (Stone, IAEA, INDC(NDS)-0833, 2021). A site's number counts its element's sites in the structure's order.", "Spin–orbit coupling is left out, which can move the gradients at and beside Pt. In our tests it moved some heavy elements' by next to nothing, and Bi's in Bi₂Se₃ by over half.", "We haven't compared a gradient at Pt with measurement, so the known error doesn't cover it."], "caution": "Some of these results are doubtful; see the notes after them.", "structure": {"cell": {"a": 4.366, "b": 4.824, "c": 11.393}, "sites": [["Sr", "2a", 0, 0, 0], ["Sr", "2b", 0.5, 0, 0.2902], ["Pt", "2a", 0, 0, 0.6989], ["Al", "2b", 0.5, 0, 0.5995]], "relaxed_in": "r²SCAN", "starting_structure": "a calculated one from the Alexandria database"}, "values": {"sites": {"Sr1": {"Vzz_1e21_V_per_m2": 2.98, "asymmetry": 0.47, "isotope": "87Sr", "quadrupole_coupling_size_MHz": 22.0, "highest_NQR_line_MHz": 3.59}, "Sr2": {"Vzz_1e21_V_per_m2": -4.76, "asymmetry": 0.28, "isotope": "87Sr", "quadrupole_coupling_size_MHz": 35.1, "highest_NQR_line_MHz": 5.81}, "Pt": {"Vzz_1e21_V_per_m2": -15.3, "asymmetry": 0.58, "Vzz_axis": "along a"}, "Al": {"Vzz_1e21_V_per_m2": 2.61, "asymmetry": 0.64, "isotope": "27Al", "quadrupole_coupling_size_MHz": 9.26, "highest_NQR_line_MHz": 2.6}}}, "ground_state": {"method": "r²SCAN", "program": "dft", "energy_above_hull_meV_per_atom": 72, "magnetic_order": "none"}, "notes_on_the_results": {"notes": ["By Löwdin's projections in the DFT code, Pt's d orbitals hold 9.15 electrons, and dxy + dx²−y² − (dxz + dyz)/2 − dz² is +0.11, with z along the axis of Vzz. These counts move charge from anions to cations, so they compare only between sites with like neighbours, and to about 0.03 electron. A positive imbalance makes Vzz more positive, but uneven p orbitals, which aren't counted, often outweigh it.", "The gradient at Pt is what is left of large parts that cancel.", "At Sr1, Sr2 and Al, a coarser mesh of k-points may change the gradient by up to a quarter, or by 0.04 × 10²¹ V/m² where it is small.", "The remaining notes are on the crystal's structure and ground state.", "Another structure of this formula, one from Alexandria in space group Cm, lies 50 meV per atom below the crystal."]}, "run_times": {"this_property": ["r²SCAN single point with electric field gradients (4 atoms, 8,640 k-points): 3.3 min on 4 vCPUs (Intel Xeon).", "r²SCAN single point with electric field gradients on a coarser k-mesh as a check (4 atoms, 3,456 k-points): 53 s on 4 vCPUs (Intel Xeon).", "r²SCAN single point (4 atoms, 1,760 k-points): 39 s on 4 vCPUs (AMD EPYC).", "Together these used 19 vCPU-minutes."]}}